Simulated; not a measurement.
{"formula": "La2Ga2Si", "space_group": "C2/m", "property": "orbital make-up of the electronic states", "method": {"name": "r²SCAN, with Löwdin's projections of the states", "program": "our DFT code", "known_error": "In our tests on 61 crystals, our DFT code and VASP agreed within 0.05 eV on a centre and 1 point on a share nine times in ten, but another choice of orbitals often changes a share by 10 to 60% of itself, and typically moves a centre by 0.1 eV, or by 0.3 for an early metal's d and 0.7 for a metal's p."}, "notes": ["Our DFT code projects the states on free atoms' orbitals, made orthogonal by Löwdin's method, and our own script averages over energy, so counts and shares are approximate.", "A shell's centre is the mean energy of the middle 80% of its filled states, over all its element's atoms, and its marks are the means around their 10% and 90% points. Its count includes its share of the bonds, so a formally empty shell has one too.", "Energies are from the Fermi level, and states are counted down to −12 eV, or −17 for La 5d, Ga 4s, Ga 4p and Si 3p. A shell may have gaps between its marks, so its centre is a mean and needn't be a level. Weight in a distant band can pull a mark far out, and the centre too.", "Densities of states are of both spins, and are converged to about 5%, except beside narrow peaks and in dips. Those at the Fermi level are averaged over about 0.1 eV, so beside a steep edge they take in its tail.", "The rest of the states lies in shells that aren't named, such as most elements' outer s, or in no orbital, as between the atoms. Most metals' empty p shells aren't projected on, so their neighbours' counts and shares take in part of that weight.", "The d shell of La is wide enough to take in part of the neighbours' states, so its weight in the filled states and at the Fermi level can be too high.", "The f shell of La is empty in the free atom, so its count is mixed in from other states, and its weight in the filled states and at the Fermi level depends much on the projection."], "caution": "The crystal's structure or ground state is in some doubt; see the notes after the results.", "structure": {"cell": {"a": 11.469, "b": 4.182, "c": 11.194, "beta": 111.91}, "sites": [["La", "4i", 0.091, 0, 0.4021], ["La", "4i", 0.2983, 0, 0.8635], ["Ga", "4i", 0.0291, 0, 0.9057], ["Ga", "4i", 0.3506, 0, 0.3639], ["Si", "4i", 0.4295, 0, 0.1859]], "relaxed_in": "r²SCAN", "starting_structure": "a calculated one from the Alexandria database"}, "values": {"filled_shells": {"La 5d": {"electrons_per_atom": 2.2, "centre_eV": -1.83, "lower_mark_eV": -6.6, "upper_mark_eV": -0.2}, "La 4f": {"electrons_per_atom": 0.1, "centre_eV": -1.52, "lower_mark_eV": -5.0, "upper_mark_eV": -0.2}, "Ga 4s": {"electrons_per_atom": 1.1, "centre_eV": -6.43, "lower_mark_eV": -9.2, "upper_mark_eV": -3.2}, "Ga 4p": {"electrons_per_atom": 2.1, "centre_eV": -2.26, "lower_mark_eV": -6.9, "upper_mark_eV": -0.5}, "Si 3p": {"electrons_per_atom": 2.8, "centre_eV": -2.95, "lower_mark_eV": -6.7, "upper_mark_eV": -1.3}}, "states_at_the_fermi_level_per_eV_per_atom": 0.6, "mean_states_per_eV_per_atom_in_ranges_from_the_fermi_level": {"−1.5 to 0 eV": 0.63, "−0.3 to 0 eV": 0.59, "0 to 0.3 eV": 0.54, "0 to 1.5 eV": 0.62}, "shares_at_the_fermi_level_percent": {"La 5d": 60, "Ga 4p": 23, "La 4f": 5, "Si 3p": 4, "Ga 4s": 1, "the rest": 5}, "states_at_the_fermi_level_per_eV_per_atom_of_its_element": {"La 5d": 0.9, "La 4f": 0.081, "Ga 4s": 0.022, "Ga 4p": 0.35, "Si 3p": 0.12}}, "ground_state": {"method": "r²SCAN", "program": "our DFT code", "energy_above_hull_meV_per_atom": 60, "magnetic_order": "none"}, "notes_on_the_results": {"notes": ["Within 1.5 eV of the Fermi level the density of states, per eV and atom and averaged over about 0.1 eV, is highest (1.04) at the upper end of that range. Within 1.5 eV of the Fermi level it is lowest (0.44) at +0.40 eV.", "The remaining notes are on the crystal's structure and ground state.", "Another structure of this formula, one from OQMD in space group Cmcm, lies 51 meV per atom below the crystal."]}, "run_times": {"this_property": ["Our DFT code, r²SCAN single point with density of states (10 atoms, 9×9×9 k-mesh, 17×17×17 k-mesh for the density of states): 1.8 min on 16 vCPUs (AMD EPYC)."]}}